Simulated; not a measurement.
{"formula": "Ti2Ru3As2", "space_group": "R3m", "property": "Seebeck coefficient against doping and temperature", "of": {"carriers": "electrons"}, "method": {"name": "Boltzmann equation at a constant relaxation time, on HSE06's bands with spin–orbit coupling, as our own script fitted them to its levels and r²SCAN's", "program": "The DFT code and BoltzTraP2 26.3.1", "known_error": "In our tests on 16 doped crystals with gaps under 1 eV in r²SCAN, it missed 66 measured coefficients by 20 μV/K in the median, and nine in ten by under 70."}, "notes": ["BoltzTraP2 interpolated the bands from 210 k-points that symmetry leaves distinct, and misses further points near the edges by about 1 meV.", "Each mass is that of one parabolic band with as many electrons and the same conductivity or Seebeck coefficient. Those are of the electrons alone, and count the undoped crystal's own among them.", "The values without an axis are for grains of all orientations side by side.", "While one sign of carrier conducts, the coefficient depends on how the relaxation time changes with energy, and not on its length. The second set of values has scattering in proportion to the density of states, which in doped crystals missed measurements by more, nearly always falling short, and sometimes had the wrong sign.", "Doping only moves the Fermi level in the static crystal's bands, which is crude at 10²¹ per cm³. Phonon drag and polarons are left out, and whether the crystal can be so doped or so heated isn't calculated."], "caution": "Some of these results are doubtful; see the notes after them.", "values": {"net_doping_per_cm3": [1e+18, 1e+19, 1e+20, 1e+21], "seebeck_coefficient_microvolt_per_K": {"300 K": [-474, -282, -146, -57], "600 K": [-627, -431, -252, -111], "900 K": [-365, -511, -326, -159]}, "seebeck_coefficient_with_scattering_by_density_of_states_microvolt_per_K": {"300 K": [-405, -212, -48, 2], "600 K": [-506, -310, -130, -18], "900 K": [-143, -384, -203, -51]}, "seebeck_coefficient_by_axis_microvolt_per_K": {"a": {"300 K": [-490, -298, -157, -54], "600 K": [-636, -440, -256, -107], "900 K": [-294, -511, -326, -156]}, "c": {"300 K": [-459, -266, -133, -62], "600 K": [-615, -420, -245, -117], "900 K": [-480, -512, -325, -163]}}, "conductivity_over_relaxation_time_1e18_per_ohm_m_s": {"300 K": [0.044, 0.45, 4.6, 40], "600 K": [0.042, 0.42, 4.1, 32], "900 K": [0.049, 0.31, 3.0, 24]}, "conductivity_over_relaxation_time_by_axis_1e18_per_ohm_m_s": {"a": {"300 K": [0.033, 0.34, 3.9, 36], "600 K": [0.036, 0.36, 3.6, 29], "900 K": [0.045, 0.27, 2.6, 21]}, "c": {"300 K": [0.066, 0.66, 5.9, 48], "600 K": [0.055, 0.55, 5.2, 40], "900 K": [0.056, 0.39, 3.8, 29]}}, "undoped_seebeck_coefficient_microvolt_per_K": {"600 K": 74, "900 K": 132}, "undoped_seebeck_coefficient_with_scattering_by_density_of_states_microvolt_per_K": {"600 K": 275, "900 K": 274}, "undoped_seebeck_coefficient_by_axis_microvolt_per_K": {"a": {"600 K": 212, "900 K": 219}, "c": {"600 K": -211, "900 K": -58}}, "undoped_conductivity_over_relaxation_time_1e18_per_ohm_m_s": {"600 K": 0.0011, "900 K": 0.042}, "undoped_conductivity_over_relaxation_time_by_axis_1e18_per_ohm_m_s": {"a": {"600 K": 0.0012, "900 K": 0.043}, "c": {"600 K": 0.0011, "900 K": 0.04}}, "undoped_carriers_of_each_sign_per_cm3": {"600 K": 1.2e+16, "900 K": 5.2e+17}, "fermi_level_above_the_conduction_band_bottom_eV": {"300 K": [-0.07, -0.01, 0.09, 0.25], "600 K": [-0.22, -0.1, 0.04, 0.22], "900 K": [-0.4, -0.23, -0.05, 0.16]}, "conductivity_mass_in_electron_masses": {"300 K": [0.63, 0.63, 0.62, 0.7], "600 K": [0.67, 0.67, 0.68, 0.87], "900 K": [0.91, 0.91, 0.94, 1.2]}, "seebeck_mass_in_electron_masses": {"300 K": [0.86, 0.88, 1.3, 1.9], "600 K": [1.4, 1.4, 1.6, 2.0], "900 K": [1.9, 1.9, 1.9, 2.2]}, "highest_power_factor_over_relaxation_time_1e10_W_per_m_K2_s": {"300 K": 16, "600 K": 42, "900 K": 59}, "doping_at_that_power_factor_per_cm3": {"300 K": 4e+20, "600 K": 6e+20, "900 K": 9e+20}, "seebeck_coefficient_at_that_power_factor_microvolt_per_K": {"300 K": -99, "600 K": -138, "900 K": -164}, "with_a_coefficient_of_at_least_100_microvolt_per_K": {"highest_power_factor_over_relaxation_time_1e10_W_per_m_K2_s": {"300 K": 16}, "doping_at_that_power_factor_per_cm3": {"300 K": 3e+20}, "seebeck_coefficient_at_that_power_factor_microvolt_per_K": {"300 K": -101}}, "gap_of_these_bands_eV": 0.86}, "structure": {"cell": {"a": 4.211, "c": 20.565}, "sites": [["Ti", "3a", 0, 0, 0], ["Ti", "3a", 0, 0, 0.4889], ["Ru", "3a", 0, 0, 0.1227], ["Ru", "3a", 0, 0, 0.6173], ["Ru", "3a", 0, 0, 0.8719], ["As", "3a", 0, 0, 0.2523], ["As", "3a", 0, 0, 0.7403]], "relaxed_in": "r²SCAN", "starting_structure": "a calculated one from the Open Quantum Materials Database"}, "ground_state": {"method": "r²SCAN", "program": "dft", "energy_above_hull_meV_per_atom": 29, "magnetic_order": "none"}, "notes_on_the_results": {"notes": ["The bands are r²SCAN's, corrected by a fit to HSE06's own levels at 49 k-points. Near the edges the fit misses a point that is left out of it by about 5 meV, on average.", "The bands have a gap of 0.86 eV, against a gap of 0.53 eV in r²SCAN with spin–orbit coupling. HSE06 was made self-consistent on a thin k-mesh, which can widen a narrow gap by about 0.05 eV.", "Within 0.3 eV of their bottom, the conduction bands have minima at Γ (one valley) and at the zone-boundary point k = (0, 0.5, 1) (3 valleys, 0.23 eV higher). Here k is in the reciprocal axes of the conventional cell. Valleys with a barrier of under 15 meV between them count as one.", "The undoped crystal's own electrons and holes change the coefficient by 10 μV/K or more up to 10¹⁸ per cm³ at 900 K, and the second set's often at heavier doping and lower temperature too. Those values hang on the gap, and on giving electrons and holes the same relaxation time.", "The undoped values hang on the gap, and the coefficient above all on the assumption that electrons and holes have the same relaxation time. At 600 K they hold only for a perfect crystal, since a real one's defects can outnumber so few carriers. At 300 K the gap is too wide for the sums to give them.", "The highest power factor is sought among the dopings of 10¹⁷ to 10²¹ per cm³ that give the coefficient the carriers' own sign, and leave the Fermi level within 0.5 eV of the gap. At 300 K its coefficient is under 100 μV/K in size, so the carriers' own conduction of heat would leave a poor thermoelectric.", "The remaining notes are on the crystal's structure and ground state.", "At its size, the gap in r²SCAN is typically 20 to 40% too narrow, by our tests, and can be under half the real one."]}, "run_times": {"this_property": ["r²SCAN+SOC single point with band energies, 4 runs (7 atoms, 196 k-points): from 10 s (bands at 72 k-points) to 24 s (bands at 122 k-points) on 16 vCPUs (AMD EPYC), summing to 61 s.", "r²SCAN+SOC single point with band energies, 2 runs (7 atoms, 196 k-points): 15 s (bands at 8 k-points) and 24 s (bands at 4 k-points) on 4 vCPUs.", "Gaussian-process model of a hybrid's correction to the bands, 3 runs: 2 s each on 4 vCPUs (Intel Xeon), summing to 6 s.", "HSE06+SOC single point with band energies, 2 runs (7 atoms, 32 k-points, light settings): 1.7 min (bands at 23 k-points) and 2.5 min (bands at 18 k-points) on 16 vCPUs.", "BoltzTraP2, band interpolation and Boltzmann transport (7 atoms, 18 bands, 210 irreducible k-points): 10 s on 4 vCPUs (Intel Xeon).", "BoltzTraP2, band interpolation and search for valleys (7 atoms, 18 bands, 210 irreducible k-points): 4 s on 4 vCPUs (Intel Xeon).", "Together these used 87 vCPU-minutes."]}}